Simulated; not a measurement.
{"formula": "TlAgB2Cl8", "space_group": "R-3", "property": "spin–orbit splittings at the band edges", "method": {"name": "r²SCAN with spin–orbit coupling", "program": "dft", "known_error": "In our tests on 11 semiconductors with no atom heavier than tellurium, r²SCAN's split-off energies were typically 5% under the measured ones (in Carrier and Wei, arXiv:cond-mat/0403409), while its gaps are usually too narrow, and its spin splittings have had only one test against measurement (Sakano et al., arXiv:1205.3005)."}, "notes": ["The bands, and so the gap, were made self-consistent with spin–orbit coupling, with no atom moved.", "The crystal has an inversion, which with time reversal keeps every level twofold, so no band's spins are split.", "Coordinates of k are in the reciprocal axes of the conventional cell.", "The remaining notes are on the crystal's structure and ground state.", "r²SCAN+rVV10 puts Cu's and Ag's filled d levels too high, so such a compound's gap is typically 1 to 2 eV too narrow, and can close.", "With spin–orbit coupling a gap in r²SCAN+rVV10 is usually too narrow, so it needn't be nearer the real one than the gap without."], "values": {"r²SCAN_gap_without_the_coupling_eV": 4.6, "r²SCAN_gap_with_the_coupling_eV": 4.28, "valence_top_at": "zone-boundary point k = (0, 0.5, 1)", "conduction_bottom_at": "zone-boundary point k = (0, 0, 1.5)", "valence_spin_splitting_meV": 0, "valence_spin_splitting_coefficient_α_eV_Å": 0, "conduction_spin_splitting_meV": 0, "conduction_spin_splitting_coefficient_α_eV_Å": 0}, "structure": {"cell": {"a": 5.979, "c": 26.042}, "sites": [["Tl", "3a", 0, 0, 0], ["Ag", "3b", 0, 0, 0.5], ["B", "6c", 0, 0, 0.2527], ["Cl", "6c", 0, 0, 0.3237], ["Cl", "18f", 0.0233, 0.3056, 0.7708]], "relaxed_in": "r²SCAN+rVV10", "starting_structure": "a calculated one from the Alexandria database"}, "ground_state": {"method": "r²SCAN+rVV10", "program": "dft", "energy_above_hull_meV_per_atom": 4, "magnetic_order": "none"}, "notes_on_the_results": {"notes": ["Without the coupling, neither edge is a threefold level that lies clear of the other bands, so no split-off energy is given."]}, "run_times": {"this_property": ["r²SCAN single point, 2 runs (12 atoms): 7 s (32 k-points) and 22 s (196 k-points) on 4 vCPUs (Intel Xeon).", "r²SCAN single point with band energies, 3 runs (12 atoms, 32 k-points): from 14 s (bands at 15 k-points) to 17 s (bands at 34 k-points) on 4 vCPUs (Intel Xeon), summing to 46 s.", "r²SCAN+SOC single point with band energies (12 atoms, 32 k-points, with a search for the band edges over many further k-points): 11 s on 16 vCPUs (Intel Xeon).", "Together these used 7.9 vCPU-minutes."]}}